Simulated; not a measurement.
{"material": "amorphous SiO₂/largely crystalline HfO₂ with an oxide layer of 50% B and 50% La", "family": "dipole layers between amorphous silica and largely crystalline hafnia", "design": {"dopant": "B", "codopant": "La", "share": 50}, "added_cations_1e14_per_cm2": {"B": 3.63, "La": 3.63}, "method": "Learned potentials made this structure. NEP89 quenched the two films, and PET-MAD relaxed them, and then, with every mass set to 25 u, melted the middle of the stack at 5000 K, held it at 3200 K for 4.5 ps, cooled it to 1400 K in 9 ps and then to 100 K, and relaxed it. r²SCAN at 500 eV (PAW, Γ point, dipole correction) then relaxed it for up to 12 steps, towards 0.12 eV/Å. Atoms tagged 0 stayed where the potentials put them, and those tagged 2 moved as one body. The undoped stacks' and crystalline oxides' values were calculated beforehand in the DFT code, with the same PAW files. A threshold shift is the vacuum step of a blank, which is the same stack with a layer of HfO₂, less this stack's.", "check_against_measurements": "This method missed its check: for six elements, differences between mean shifts were 0.32 V off, where 0.25 was allowed and predicting no change gives 0.44. That supports a large change's direction, and not its size. The other quantities are unchecked.", "limits": "There is no silicon channel, gate metal or fixed charge, and the layer was put at the interface by hand. The potentials have no explicit long-range electrostatics. PET-MAD's energies favour large dipoles more than r²SCAN's do, so it probably exaggerates differences between layers. The slab's free faces can set its gap. The melt's height is fixed by an assumed volume for each oxide, which the added thickness mostly repeats.", "note": "This is one small glass. Its step scatters from glass to glass by 0.6 to 1.2 V, depending on the layer, so only the mean of many is a prediction. A state's shares are as the DFT code divides it among the atoms, and another division would give other shares.", "zero_of_the_shifts": "The blank only adds HfO₂ to HfO₂, which should shift nothing, yet its vacuum step lies 0.26 ± 0.05 V from that of the stack with no layer, for an unknown cause. So the zero of these shifts is unsure by about that much, and those from the blank were mostly more negative than the measured ones.", "threshold_shift_of_all_cells_V": {"mean": -0.439, "standard_error": 0.071, "cells": 127, "mean_from_the_stack_with_no_layer": -0.179}, "r2SCAN": {"vacuum_step_hafnia_less_silica_eV": -1.944, "slab_gap_eV": 3.939, "highest_filled_state_shares": {"O": 0.94, "Si": 0.01, "Hf": 0.03, "La": 0.01, "B": 0.0}, "lowest_empty_state_shares": {"O": 0.39, "Si": 0.0, "Hf": 0.6, "La": 0.01, "B": 0.0}, "threshold_shift_V": 0.516, "largest_force_left_eV_per_angstrom": 0.07, "dopants": {"B": {"effective_coordination_number": 2.97, "oxygen_bond_angstrom": 1.369, "share_of_its_oxygens_on_Si": 0.18, "share_of_its_oxygens_on_Hf": 0.64}, "La": {"effective_coordination_number": 5.45, "oxygen_bond_angstrom": 2.425, "share_of_its_oxygens_on_Si": 0.43, "share_of_its_oxygens_on_Hf": 0.52}}, "Si_O_Si_bridges": 43, "oxygens_on_one_Si": 10, "O_O_bonds": 0}, "structure_from_the_learned_potentials": {"cell_angstrom": [10.5, 10.5, 29.0], "elements": "O Si Si Si O O O Si O O O Si Si O Si O Si Si Si O Si O O Si O O O Si Si O O O O O Si O O Si O O Si O O O O Si O O Si O O O O Si O Si O O O Si Si O O Si O O O O O O O O O O O O O O O Hf O O O Hf O O O Hf O O Hf O Hf O O O O Hf O O O Hf O O Hf O O Hf Hf Hf O O O Hf O Hf O O O O O Hf Hf Hf Hf O O O Hf Hf O O Hf O O O Hf Hf Hf O Hf O O O O O O La O O O B O O O B B O O La O B La La", "tags": "00111100000110111001000110100110001110100111110011010100111110001101111012212111111212121221211121122221122121122121221212122111122212221121222111111111111111111111", "positions_angstrom": [[3.377, 3.662, 5.842], [4.443, 4.417, 6.826], [7.348, 6.844, 8.839], [3.377, 0.316, 14.478], [7.562, 7.189, 13.101], [5.732, 7.57, 14.604], [4.053, 10.207, 8.29], [3.452, 9.07, 7.288], [10.32, 10.194, 5.655], [0.429, 7.787, 6.939], [9.6, 4.135, 7.153], [3.799, 9.701, 12.391], [4.841, 0.169, 9.612], [0.727, 4.237, 5.198], [4.455, 6.979, 13.701], [4.767, 1.778, 9.65], [0.665, 6.997, 11.303], [1.226, 7.245, 8.287], [0.24, 4.218, 8.272], [0.687, 3.139, 11.999], [5.361, 7.169, 6.77], [0.87, 9.965, 8.11], [9.397, 2.346, 5.165], [8.135, 7.29, 11.586], [0.59, 1.383, 9.992], [4.699, 8.564, 6.384], [7.048, 0.665, 13.738], [9.644, 3.925, 5.566], [10.428, 0.563, 8.785], [1.1, 7.861, 12.558], [9.02, 0.033, 9.368], [4.219, 6.012, 6.703], [7.773, 5.666, 7.798], [6.551, 6.678, 5.778], [10.255, 2.584, 10.761], [5.013, 4.013, 10.954], [10.128, 3.788, 9.678], [0.819, 9.331, 6.61], [3.324, 1.699, 17.879], [2.749, 7.837, 8.125], [1.814, 3.294, 6.045], [8.216, 8.22, 8.742], [3.66, 9.645, 15.539], [2.39, 10.081, 13.282], [5.084, 5.641, 13.026], [1.948, 4.088, 11.608], [6.019, 4.172, 6.433], [0.948, 5.666, 8.383], [7.88, 9.489, 9.726], [6.383, 10.13, 9.612], [9.992, 1.498, 7.532], [9.583, 6.622, 11.508], [1.41, 1.772, 5.634], [4.147, 3.265, 9.789], [2.364, 9.515, 6.159], [7.235, 5.285, 6.288], [4.593, 0.286, 13.354], [3.053, 4.057, 12.778], [0.801, 7.705, 9.816], [6.299, 1.984, 14.265], [4.664, 4.161, 12.54], [4.112, 3.984, 8.35], [5.928, 7.349, 8.298], [10.37, 1.303, 5.951], [7.27, 6.493, 10.43], [8.917, 2.063, 11.401], [1.483, 3.366, 7.643], [8.084, 8.898, 11.243], [3.97, 10.091, 10.859], [5.275, 2.956, 13.417], [2.615, 3.36, 10.311], [8.346, 4.826, 5.172], [1.838, 1.399, 20.1], [3.439, 5.347, 22.018], [10.438, 0.096, 22.015], [8.646, 1.456, 20.199], [6.938, 7.874, 21.828], [0.097, 3.49, 17.674], [1.652, 6.659, 20.254], [1.741, 4.94, 17.766], [7.505, 2.05, 17.999], [6.623, 9.849, 18.787], [10.342, 8.169, 17.507], [10.439, 3.873, 23.404], [8.917, 4.047, 20.009], [8.687, 2.579, 23.775], [3.646, 4.096, 18.068], [1.688, 1.209, 22.297], [8.839, 9.03, 19.643], [5.187, 7.831, 23.783], [3.439, 3.871, 23.4], [7.357, 4.901, 18.6], [5.19, 1.208, 22.298], [3.317, 6.492, 18.12], [9.962, 2.263, 15.284], [7.547, 3.0, 14.548], [3.437, 2.62, 21.814], [8.513, 0.237, 18.477], [1.696, 3.908, 19.62], [1.692, 5.019, 23.834], [3.438, 0.093, 22.012], [8.688, 6.465, 22.315], [1.688, 2.579, 23.768], [5.279, 4.134, 19.814], [4.059, 2.955, 16.354], [8.689, 10.276, 23.831], [10.439, 5.349, 22.022], [6.932, 8.09, 19.61], [10.437, 9.128, 23.41], [5.236, 5.499, 18.229], [5.168, 6.962, 20.14], [5.188, 2.578, 23.77], [10.431, 2.624, 21.816], [6.884, 2.842, 19.761], [5.189, 5.018, 23.833], [10.458, 7.758, 19.64], [10.429, 7.876, 21.829], [8.686, 7.832, 23.79], [0.748, 6.27, 16.246], [6.937, 2.622, 21.815], [10.467, 1.074, 18.307], [8.688, 1.212, 22.3], [3.547, 2.814, 19.702], [5.19, 6.46, 22.311], [6.94, 3.871, 23.403], [8.5, 6.471, 20.064], [5.242, 1.624, 20.144], [9.715, 9.496, 14.65], [3.258, 7.787, 19.663], [3.438, 9.127, 23.407], [6.94, 5.347, 22.02], [1.69, 10.274, 23.828], [0.053, 2.673, 19.635], [5.187, 10.274, 23.829], [1.686, 7.832, 23.782], [8.69, 5.02, 23.835], [0.975, 2.016, 16.36], [2.132, 0.033, 18.4], [6.938, 9.126, 23.409], [5.463, 1.612, 15.656], [1.688, 6.462, 22.312], [6.939, 0.094, 22.015], [3.436, 7.872, 21.826], [2.8, 1.713, 15.038], [10.468, 6.051, 18.404], [1.496, 5.587, 11.271], [3.77, 9.343, 18.484], [1.412, 8.235, 14.773], [8.323, 10.122, 16.552], [6.292, 7.304, 17.87], [4.222, 8.155, 12.567], [8.335, 5.18, 19.529], [3.208, 6.796, 14.641], [7.742, 8.288, 15.284], [5.606, 4.345, 16.589], [7.059, 7.674, 14.256], [8.697, 9.317, 15.486], [1.419, 0.032, 16.576], [2.149, 3.758, 16.165], [5.665, 9.352, 16.607], [1.473, 9.062, 19.613], [0.101, 6.876, 17.266], [9.18, 1.089, 13.407], [8.242, 3.662, 16.472]]}, "structure_after_r2SCAN": {"cell_angstrom": [10.5, 10.5, 29.0], "elements": "O Si Si Si O O O Si O O O Si Si O Si O Si Si Si O Si O O Si O O O Si Si O O O O O Si O O Si O O Si O O O O Si O O Si O O O O Si O Si O O O Si Si O O Si O O O O O O O O O O O O O O O Hf O O O Hf O O O Hf O O Hf O Hf O O O O Hf O O O Hf O O Hf O O Hf Hf Hf O O O Hf O Hf O O O O O Hf Hf Hf Hf O O O Hf Hf O O Hf O O O Hf Hf Hf O Hf O O O O O O La O O O B O O O B B O O La O B La La", "tags": "00111100000110111001000110100110001110100111110011010100111110001101111012212111111212121221211121122221122121122121221212122111122212221121222111111111111111111111", "positions_angstrom": [[3.377, 3.662, 5.842], [4.443, 4.417, 6.826], [7.356, 6.844, 8.826], [3.599, 0.376, 14.413], [7.747, 7.125, 13.094], [5.949, 7.596, 14.584], [4.053, 10.207, 8.29], [3.452, 9.07, 7.288], [10.32, 10.194, 5.655], [0.429, 7.787, 6.939], [9.6, 4.135, 7.153], [3.957, 9.744, 12.351], [4.888, 0.164, 9.575], [0.727, 4.237, 5.198], [4.659, 7.032, 13.68], [4.861, 1.773, 9.6], [0.767, 6.97, 11.28], [1.226, 7.245, 8.287], [0.24, 4.218, 8.272], [0.764, 3.133, 11.987], [5.361, 7.169, 6.77], [0.87, 9.965, 8.11], [9.397, 2.346, 5.165], [8.242, 7.248, 11.551], [0.616, 1.394, 9.976], [4.699, 8.564, 6.384], [7.203, 0.62, 13.689], [9.644, 3.925, 5.566], [10.428, 0.563, 8.785], [1.251, 7.839, 12.513], [9.037, 0.03, 9.389], [4.219, 6.012, 6.703], [7.773, 5.666, 7.798], [6.551, 6.678, 5.778], [10.304, 2.603, 10.748], [5.115, 3.945, 10.976], [10.144, 3.807, 9.686], [0.819, 9.331, 6.61], [3.71, 1.818, 17.717], [2.749, 7.837, 8.125], [1.814, 3.294, 6.045], [8.23, 8.214, 8.717], [3.994, 9.727, 15.451], [2.576, 10.1, 13.281], [5.216, 5.678, 12.968], [2.046, 4.068, 11.607], [6.019, 4.172, 6.433], [0.948, 5.666, 8.383], [7.91, 9.468, 9.72], [6.415, 10.102, 9.607], [9.992, 1.498, 7.532], [9.69, 6.581, 11.487], [1.41, 1.772, 5.634], [4.227, 3.245, 9.781], [2.364, 9.515, 6.159], [7.235, 5.285, 6.288], [4.744, 0.411, 13.215], [3.163, 4.065, 12.778], [0.828, 7.711, 9.813], [6.512, 1.968, 14.216], [4.773, 4.182, 12.551], [4.112, 3.984, 8.35], [5.928, 7.349, 8.298], [10.37, 1.303, 5.951], [7.341, 6.471, 10.416], [8.968, 2.09, 11.395], [1.483, 3.366, 7.643], [8.145, 8.853, 11.223], [4.005, 10.089, 10.808], [5.41, 3.067, 13.572], [2.711, 3.301, 10.339], [8.346, 4.826, 5.172], [2.261, 1.498, 19.948], [3.874, 5.468, 21.856], [10.873, 0.217, 21.853], [9.061, 1.566, 20.038], [7.373, 7.995, 21.666], [0.469, 3.597, 17.547], [2.091, 6.775, 20.1], [2.136, 5.043, 17.632], [7.949, 2.173, 17.835], [7.046, 9.976, 18.688], [10.688, 8.21, 17.308], [10.874, 3.994, 23.242], [9.328, 4.166, 19.881], [9.122, 2.7, 23.614], [4.062, 4.214, 17.886], [2.124, 1.33, 22.136], [9.279, 9.144, 19.476], [5.623, 7.952, 23.622], [3.874, 3.992, 23.239], [7.789, 5.015, 18.437], [5.625, 1.329, 22.136], [3.726, 6.604, 17.962], [10.301, 2.365, 15.154], [7.811, 2.934, 14.424], [3.872, 2.741, 21.653], [8.919, 0.338, 18.322], [2.118, 4.0, 19.454], [2.127, 5.14, 23.673], [3.874, 0.214, 21.85], [9.124, 6.586, 22.153], [2.123, 2.7, 23.607], [5.698, 4.245, 19.636], [4.422, 3.1, 16.156], [9.124, 10.397, 23.67], [10.874, 5.47, 21.861], [7.359, 8.201, 19.458], [10.873, 9.249, 23.249], [5.661, 5.61, 18.057], [5.59, 7.066, 19.988], [5.624, 2.699, 23.608], [10.866, 2.745, 21.655], [7.317, 2.962, 19.592], [5.624, 5.139, 23.672], [10.882, 7.87, 19.487], [10.865, 7.996, 21.667], [9.121, 7.954, 23.628], [0.996, 6.244, 16.106], [7.372, 2.743, 21.654], [10.88, 1.172, 18.168], [9.123, 1.333, 22.139], [3.978, 2.92, 19.522], [5.626, 6.581, 22.15], [7.375, 3.992, 23.241], [8.91, 6.584, 19.91], [5.673, 1.742, 19.978], [9.955, 9.514, 14.505], [3.689, 7.897, 19.496], [3.874, 9.248, 23.245], [7.376, 5.468, 21.858], [2.125, 10.395, 23.667], [0.457, 2.777, 19.482], [5.623, 10.395, 23.668], [2.121, 7.953, 23.62], [9.126, 5.141, 23.674], [1.32, 2.128, 16.227], [2.541, 0.153, 18.234], [7.374, 9.247, 23.248], [5.75, 1.607, 15.642], [2.124, 6.582, 22.15], [7.375, 0.215, 21.853], [3.871, 7.993, 21.665], [3.093, 1.81, 14.934], [10.877, 6.134, 18.32], [1.602, 5.561, 11.231], [4.191, 9.472, 18.349], [1.61, 8.267, 14.711], [8.641, 10.201, 16.407], [6.703, 7.429, 17.738], [4.442, 8.222, 12.562], [8.759, 5.294, 19.374], [3.426, 6.842, 14.632], [7.989, 8.332, 15.202], [6.028, 4.455, 16.419], [7.265, 7.684, 14.22], [8.957, 9.349, 15.366], [1.768, 0.127, 16.428], [2.506, 3.871, 16.027], [6.001, 9.525, 16.502], [1.887, 9.155, 19.405], [0.424, 6.899, 17.139], [9.36, 1.136, 13.369], [8.626, 3.805, 16.259]]}, "run_times": ["melt and quench of 2 cells with the learned potential PET-MAD, 64 runs (164 atoms): 2,577 to 6,967 s each on 4 vCPUs (AMD EPYC, Intel Xeon).", "r²SCAN relaxation, 128 runs (164 atoms): 108 to 1,309 s each on 16 vCPUs (AMD EPYC, Intel Xeon).", "HSE06 single point, 4 runs (164 atoms): 462 to 639 s each on 16 vCPUs (AMD EPYC)."]}